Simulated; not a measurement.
{"formula": "MnIr", "space_group": "P4/mmm", "property": "dilute substitutional solute", "of": {"solute": "Te"}, "method": {"name": "r²SCAN supercell, relaxed in a fixed cell and corrected for its strain", "program": "dft", "known_error": "In pure non-magnetic metals, plain r²SCAN missed 22 measured heats of solution by 0.13 eV on average and up to 0.5, 32 changes of volume by 0.6 Å³ and up to 3.8, with transition metals' the worst, and 18 bindings with a vacancy by 0.07 eV and up to 0.2, and all three heats at saturation were 0.3 to 0.7 eV too high; no compound was checked; no magnet was checked in this functional."}, "notes": ["One atom of Te took the place of one of Ir or Mn in an antiferromagnetic supercell of 64 atoms that repeats every 10.6 Å, and the atoms were relaxed in the fixed cell. Each of two unlike sites was calculated.", "No site between the atoms was calculated. Each relaxation kept its starting symmetry, so a lower form with less would have been missed. Zero-point motion and the entropy of vibrations are left out.", "The values leave out spin–orbit coupling.", "The remaining notes are on the crystal's structure and ground state.", "r²SCAN can give a metal moments that are too large, or that the real one lacks, and can choose the wrong order.", "r²SCAN's large moments on Mn made several metals' volumes over 5% too large in our tests."], "caution": "Some of these results are doubtful; see the notes after them.", "values": {"replaces": "Ir", "heat_of_solution_from_its_element_eV": 0.95, "chemical_potential_of_the_replaced_atom_for_that_heat_from_its_element_eV": -0.66, "heat_of_solution_at_saturation_eV": 1.84, "change_of_volume_Å3_per_solute_atom": 10.2}, "structure": {"cell": {"a": 2.739, "c": 3.613}, "sites": [["Mn", "1a", 0, 0, 0], ["Ir", "1d", 0.5, 0.5, 0.5]], "relaxed_in": "r²SCAN", "starting_structure": "a measured one from the Crystallography Open Database"}, "ground_state": {"method": "r²SCAN", "program": "dft", "energy_above_hull_meV_per_atom": 0, "magnetic_order": "antiferromagnetic"}, "notes_on_the_results": {"notes": ["Its heat of solution on Ir is 0.95 eV, counted from trigonal Te (space group P3_121). That is for the growth of the host that favours the solute most, with a chemical potential, counted from the element at 0 K, of −0.66 eV for Ir, in equilibrium with solid Mn₂Ir from Alexandria. It would be 1.38 eV on Mn, in the growth that favours each. At saturation the heat on Ir is 1.84 eV, with chemical potentials, counted from the elements at 0 K, of −0.89 eV for Te and −0.66 eV for Ir, in equilibrium with solid MnTe from the Materials Project. The higher that is, the less dissolves.", "Relaxing moves the nearest atoms: 8 Mn by 0.08 Å outwards on average; 4 Ir by 0.03 Å outwards on average. By the cell's stress and the host's bulk modulus, each atom of Te would swell the crystal by 10.2 Å³, or 75% of a mean atom's volume. For the fixed cell's strain, 0.05 eV has been taken off its energy there. For so large a misfit, larger cells changed the heats by up to 0.2 eV in our tests. The Te has next to no moment."]}, "run_times": {"this_property": ["Choice of a supercell: 3 s on 16 vCPUs (Intel Xeon).", "r²SCAN single point, 3 runs (4 atoms, 3,072 k-points, spin-polarised): 15 to 18 s each on 4 vCPUs (AMD EPYC), summing to 50 s.", "r²SCAN single point, 2 runs (64 atoms, 192 k-points, spin-polarised): 3.1 to 4.0 min each on 16 vCPUs (AMD EPYC).", "r²SCAN relaxation in a fixed cell, 4 runs (64 atoms, 16 k-points, spin-polarised, 4 steps): 49 to 71 s each on 16 vCPUs (AMD EPYC), summing to 3.9 min.", "Together these used 3.0 vCPU-hours.", "Its runs, timed or not, include those on the perfect crystal, but not any shared ones behind its elements' energies and its competing phases."]}}